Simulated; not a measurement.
{"formula": "BaAl2Sb2O7", "space_group": "R32", "property": "quasiparticle band gap", "method": {"name": "G₀W₀ from r²SCAN, without phonons or spin–orbit coupling, but for the values that name the coupling", "program": "dft", "known_error": "In our tests on 25 oxides such as SnO₂, CaO and LaAlO₃, G₀W₀ from r²SCAN missed 12 measured band gaps by 0.4 eV on average, either way, and lay 0.3 above 13 edges of absorption."}, "notes": ["For the gap with spin–orbit coupling, each band edge is moved as the coupling moves it in r²SCAN.", "Excitons absorb light below this gap: by some tens of meV in a covalent semiconductor, by up to several tenths of an eV in an oxide, and by 1 to 4 eV where molecular ions or separate groups, such as NO₂⁻ or VO₄³⁻, hold them.", "The DFT code gives the quasiparticle levels, and our own scripts extrapolate them in plane waves and k-points and interpolate them onto a denser mesh of k-points.", "Coordinates of k are in the reciprocal axes of the conventional cell."], "structure": {"cell": {"a": 5.461, "c": 24.014}, "sites": [["Ba", "3a", 0, 0, 0], ["Al", "6c", 0, 0, 0.4286], ["Sb", "6c", 0, 0, 0.2205], ["O", "3b", 0, 0, 0.5], ["O", "18f", -0.0001, 0.5899, 0.0691]], "relaxed_in": "r²SCAN", "starting_structure": "a calculated one from the Materials Project"}, "values": {"band_gap_eV": 5.7, "gap_type": "indirect", "valence_top_at": "Γ", "conduction_bottom_at": "near k = (0.34, 0.34, 0)", "least_direct_gap_eV": 5.94, "least_direct_gap_at": "near k = (0.32, 0.34, 0.75)", "numerical_error_eV": 0.07, "quasiparticle_weight_at_valence_top": 0.8, "quasiparticle_weight_at_conduction_bottom": 0.83, "gap_between_the_same_states_in_r²SCAN_eV": 3.78, "gap_between_the_same_states_with_bare_exchange_eV": 10.6, "band_gap_with_spin_orbit_eV": 5.68, "least_direct_gap_with_spin_orbit_eV": 5.93}, "ground_state": {"method": "r²SCAN", "program": "dft", "energy_above_hull_meV_per_atom": 2, "band_gap_eV": 3.78, "band_gap_with_spin_orbit_eV": 3.77, "magnetic_order": "none"}, "notes_on_the_results": {"notes": ["On 32 k-points, with the screening and the empty bands cut off at 100 eV, G₀W₀'s gap is an unconverged 5.35 eV. Extrapolating the mesh, from 16 and 32 points, changes that by −0.01 eV. Extrapolating the basis, by runs with harder PAW files and cutoffs of up to 260 eV on a coarser mesh, and by a remainder that is fitted to higher cutoffs in small cells, changes it by +0.35 eV. An edge lies between the mesh's points, where the correction is interpolated. The numerical error is about ±0.07 eV, mostly from the basis.", "Spin–orbit coupling changes r²SCAN's gap by under 0.02 eV."]}, "run_times": {"this_property": ["G₀W₀@r²SCAN quasiparticle energies with their ground state, 5 runs (12 atoms): from 9 s (4 k-points, 513 bands, 100 eV screening cutoff) to 40 s (32 k-points, 513 bands, 100 eV screening cutoff) on 4 vCPUs (AMD EPYC), summing to 1.9 min.", "G₀W₀@r²SCAN quasiparticle energies with their ground state (12 atoms, 4 k-points, 2,026 bands, 260 eV screening cutoff): 21 s on 16 vCPUs (AMD EPYC).", "r²SCAN+SOC single point with band energies (12 atoms, 49 k-points, with a search for the band edges over many further k-points): 16 s on 16 vCPUs (AMD EPYC).", "r²SCAN single point with band energies (12 atoms, 49 k-points, bands at 2 k-points): 8 s on 4 vCPUs (AMD EPYC).", "Together these used 18 vCPU-minutes."]}}